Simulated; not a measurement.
{"formula": "Sb2O3", "space_group": "Fd-3m", "property": "relaxed structure and ground state", "method": {"name": "PBE", "program": "VASP 6.6.1", "in_general": "The crystal is relaxed with density functional theory in VASP, a plane-wave PAW code, using PBE, a GGA functional, with spin. DFT starts from a learned potential's guess (PET-MAD or PET-OMat) where that lies near the starting structure, and from the starting structure too where the guess goes far. A few collinear magnetic orders are tried wherever a moment survives, and the relaxation keeps the starting symmetry unless such an order lowers it. All this is at 0 K, for perfectly ordered crystals, without zero-point energy, spin–orbit coupling, a Hubbard U or long-range dispersion forces. VASP gives the energies, forces and stresses, and our own optimiser moves the atoms and the cell, with the stress corrected for the finite cutoff."}, "values": {"volume_Å3_per_atom": 19.35, "density_g_per_cm3": 5.0, "formation_energy_eV_per_atom": -1.27, "band_gap_eV": 3.44, "least_direct_gap_eV": 3.58, "magnetic_order": "none"}, "structure": {"origin_choice": 2, "cell": {"a": 11.567}, "sites": [["Sb", "32e", 0.2365, 0.2365, 0.2365], ["O", "48f", 0.3093, 0.125, 0.125]], "relaxed_in": "PBE", "starting_structure": "a measured one from the Crystallography Open Database", "before_relaxation": {"space_group": "Fd-3m", "origin_choice": 2, "cell": {"a": 11.152}, "sites": [["Sb", "32e", 0.2397, 0.2397, 0.2397], ["O", "48f", 0.3113, 0.125, 0.125]]}}, "measured": ["Measured at an unlisted temperature: a = 11.152 Å (Svensson, Acta Crystallographica B, 1975; COD 9007609). The relaxed volume is 11.6% larger. In the measured cell, the relaxed fractional coordinates put every atom within 0.07 Å of its measured place."], "notes_on_the_results": {"notes": ["Relaxed Sb₂O₃: space group Fd-3m, 20 atoms in the primitive cell, 19.35 Å³ per atom, 5.00 g/cm³", "Neighbours: Sb has 3 O at 2.01 Å [SbO₃ trigonal pyramid]. O has 2 Sb at 2.01 Å (130° apart). The shortest Sb–Sb distance is 3.65 Å.", "The strongest bonds, judged by their lengths, form separate Sb₄O₆ groups, and the shortest contact between those is Sb–O at 3.06 Å.", "Formation energy: −1.270 eV per atom, from rhombohedral Sb (space group R-3m) and O₂ molecules.", "Magnetism: no moments survive from a start with parallel spins.", "Band gap (PBE): 3.44 eV, indirect, from a point near k = (0.93, 0.27, 0.27) to Γ. The least direct gap is 3.58 eV, at a point near k = (0.31, 0, 0). Here k is in the reciprocal axes of the conventional cell."]}, "run_times": {"this_calculation": ["VASP, PBE single point (20 atoms, 16 k-points, spin-polarised, light settings): 2.0 min on 32 vCPUs (AMD EPYC).", "The learned potential PET-OMat, finite-difference Hessian to precondition DFT's relaxation, 2 runs (20 atoms): 8 to 10 s each on 4 vCPUs (Intel Xeon).", "VASP, PBE relaxation, 2 runs (20 atoms): 2.2 min (16 k-points, 6 steps) and 5.7 min (4×4×4 k-mesh, 5 steps) on 32 vCPUs (Intel Xeon).", "VASP, PBE single point with band energies (20 atoms, 3×3×3 k-mesh, bands at 44 k-points): 3.5 min on 32 vCPUs (AMD EPYC).", "Together these used 7.2 vCPU-hours."]}}